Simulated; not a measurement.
{"material": "monolayer α-In₂Se₃ (tetrahedral In down) on W(111)", "family": "contacts to monolayer semiconductors", "design": {"channel": "tetra-down-In2Se3", "contact": "W", "face": "(111)"}, "system": "monolayer α-In₂Se₃ (tetrahedral In down) on W(111)", "channel": "α-In₂Se₃ (tetrahedral In down)", "contact": "W", "contact_structure": "bcc", "contact_face": "(111)", "method": "One unstrained sheet on a slab of the contact, relaxed in r²SCAN+rVV10 by our DFT code, with 0.1 eV of Gaussian smearing, from a structure that the learned potential PET-MAD had chosen and relaxed. The free sheet's HSE06 band edges, with spin–orbit shifts from r²SCAN in VASP, are placed by the electrostatic potential at the sheet's innermost atoms. The values are the cells' weighted mean.", "check_against_measurements": {"summary": "Against published spectra of 18 monolayers on clean conductors (such as those of Bruix et al.), hole barriers were 0.20 eV off (root mean square, and 0.64 at worst), and the change from one channel to another 0.13 eV off, while three monolayer transistors' electron barriers (Xing et al. and Liu et al.) were 0.16 to 0.63 eV under the calculated ones. The change from one contact to another is much less sure: in those spectra it was 0.23 eV off, no better than predicting no change (0.20), and in devices, mostly of thicker flakes that were calculated as one sheet, it was 0.34 eV off against 0.42, a gain that rests on one laboratory's series, with only 5 of 14 large calculated changes measured at half their size or more. One more measured contact gave no result, as its relaxation didn't settle. A later comparison, with one spectrum each of MoSSe, WSSe, PtTe₂, phosphorene, arsenene and PbI₂ (such as that of Sakano et al.), was worse: their hole barriers were 0.38 eV off (0.73 for phosphorene), and a change of channel 0.41 eV, against 0.73 for predicting none. Beyond those, only the dichalcogenides of Mo and W, PtSe₂, InSe and GaSe were compared. The other properties, the metallic compounds and most of the other contacts weren't.", "properties": {"electron barrier": {"bar": "missed, with an error of 0.23 eV in a change of contact in spectra, against 0.20 for predicting no change, though it met the bar in devices and, over all the spectra, for a change of channel", "least_change_taken_as_resolved": "0.45 eV"}, "hole barrier": {"bar": "missed, with an error of 0.23 eV in a change of contact in spectra, against 0.20 for predicting no change, though it met the bar in devices and, over all the spectra, for a change of channel", "least_change_taken_as_resolved": "0.45 eV"}}, "failed": {"a barrier's change between two contacts, against spectra": "an error in a change of 0.23 eV, against a bar of 0.40 and 0.20 for predicting no change, though it beat that against devices"}}, "limits": "This is an ideal, clean and static contact to an undoped sheet, unlike a metal that is evaporated straight onto one. The free sheet's edges are moved rigidly, which leaves out the contact's screening of the gap and the mixing of their states. Barriers read from transistors can be far lower. Only pure Fe, Co and Ni have spin, and no charge density wave is looked for, though a contact's free top layer can relax into one. The sheet can shift one thin slab's work function by up to about 0.3 eV.", "notes": ["its edges are moved with the potential at its middle, so once carriers enter a band that lies on one side, the barriers can be off by about 0.3 eV"], "caution": "Some of these results are doubtful; see the notes after them.", "definitions": "The electron barrier is the sheet's conduction edge less the Fermi level, and the hole barrier the Fermi level less its valence edge. The spacing is between the two facing planes of atoms. The work of separation parts the two without letting either relax.", "free_sheet": {"structure": "α", "lattice_A": [4.028, 4.028], "ionisation_energy_eV": 5.498, "electron_affinity_eV": 3.96}, "values": {"electron_barrier_eV": 0.42, "hole_barrier_eV": 1.118, "work_function_of_slab_underside_eV": 4.232, "vacuum_level_change_on_adding_sheet_eV": 1.134, "rigid_work_of_separation_J_per_m2": 4.538, "spacing_between_outer_planes_A": 1.727}, "cells": [{"contact_thickness": "9 planes", "contact_strains": [0.0216, 0.0216], "area_A2": 126.45, "weight": 0.5, "values": {"electron_barrier_eV": 0.46, "hole_barrier_eV": 1.078, "work_function_of_slab_underside_eV": 4.184, "vacuum_level_change_on_adding_sheet_eV": 1.225, "rigid_work_of_separation_J_per_m2": 4.663, "spacing_between_outer_planes_A": 1.691}, "largest_force_eV_per_A": 0.04, "structure_from_learned_potential": {"cell_A": [[12.083, 0.0, 0.0], [-6.042, 10.465, 0.0], [0.0, 0.0, 30.102]], "symbols": ["Se", "In", "Se", "In", "Se", "Se", "In", "Se", "In", "Se", "Se", "In", "Se", "In", "Se", "Se", "In", "Se", "In", "Se", "Se", "In", "Se", "In", "Se", "Se", "In", "Se", "In", "Se", "Se", "In", "Se", "In", "Se", "Se", "In", "Se", "In", "Se", "Se", "In", "Se", "In", "Se", "W", "W", "W", "W", "W", "W", "W", "W", "W", "W", "W", "W", "W", "W", "W", "W", "W", "W", "W", "W", "W", "W", "W", "W", "W", "W", "W", "W", "W", "W", "W", "W", "W", "W", "W", "W", "W", "W", "W", "W", "W", "W", "W", "W", "W", "W", "W", "W", "W", "W", "W", "W", "W", "W", "W", "W", "W", "W", "W", "W", "W", "W", "W"], "positions_A": [[4.533, 5.407, 16.241], [4.269, 7.703, 17.759], [4.277, 9.603, 19.95], [6.441, 8.62, 21.514], [4.655, 7.01, 22.738], [2.551, 9.205, 16.356], [3.078, 11.685, 15.846], [1.968, 12.809, 18.162], [4.406, 11.765, 21.771], [2.412, 10.607, 23.102], [0.171, 13.256, 14.748], [0.926, 15.04, 17.325], [0.645, 16.348, 19.55], [2.095, 15.424, 21.586], [0.148, 13.944, 22.506], [7.481, 6.416, 15.355], [6.744, 8.991, 17.486], [8.259, 9.562, 19.561], [10.469, 8.325, 20.971], [8.532, 7.302, 22.609], [5.789, 11.255, 16.254], [5.978, 13.824, 17.376], [5.985, 12.87, 19.771], [8.337, 11.87, 21.213], [6.516, 10.831, 22.976], [4.647, 14.48, 15.128], [4.652, 17.227, 16.432], [4.669, 16.622, 19.063], [6.199, 15.303, 21.063], [4.198, 14.3, 22.586], [13.284, 6.518, 15.264], [11.632, 9.808, 15.361], [12.505, 9.73, 19.739], [14.721, 8.325, 21.667], [12.467, 7.153, 22.412], [8.816, 9.699, 15.442], [11.73, 11.329, 17.822], [10.14, 12.988, 19.173], [12.402, 11.433, 21.774], [10.16, 10.52, 22.651], [8.496, 13.339, 14.994], [8.667, 14.566, 17.656], [8.749, 16.706, 19.311], [10.489, 15.405, 21.014], [8.386, 14.303, 22.273], [0.001, 0.025, 13.848], [4.201, 1.457, 13.791], [0.839, 4.478, 13.768], [-2.626, 7.548, 13.948], [8.634, 3.009, 13.796], [5.229, 6.071, 13.856], [1.83, 8.828, 13.901], [4.372, 8.473, 13.026], [-3.495, 9.933, 12.971], [-0.876, 2.439, 13.021], [7.801, 5.522, 12.998], [6.942, 0.878, 13.091], [3.489, 4.074, 12.986], [-0.082, 7.024, 13.058], [2.589, 6.478, 12.209], [6.905, 7.973, 12.209], [9.494, 0.498, 12.209], [6.042, 3.488, 12.209], [-0.863, 9.468, 12.209], [1.726, 1.993, 12.209], [-1.726, 4.983, 12.209], [0.863, 4.485, 11.248], [5.179, 5.98, 11.248], [1.726, 8.97, 11.248], [4.316, 1.495, 11.248], [-2.589, 7.475, 11.248], [0.0, 0.0, 11.248], [8.631, 2.99, 11.248], [-0.863, 2.492, 10.354], [3.452, 3.986, 10.354], [0.0, 6.976, 10.354], [-3.452, 9.966, 10.354], [7.768, 5.482, 10.354], [4.316, 8.471, 10.354], [6.905, 0.997, 10.354], [9.494, 0.498, 9.461], [1.726, 1.993, 9.461], [-1.726, 4.983, 9.461], [6.905, 7.973, 9.461], [6.042, 3.488, 9.461], [2.589, 6.478, 9.461], [-0.863, 9.468, 9.461], [1.726, 8.97, 8.473], [0.0, 0.0, 8.473], [8.631, 2.99, 8.473], [5.179, 5.98, 8.473], [4.316, 1.495, 8.473], [0.863, 4.485, 8.473], [-2.589, 7.475, 8.473], [0.0, 6.976, 7.713], [4.316, 8.471, 7.713], [6.905, 0.997, 7.713], [3.452, 3.986, 7.713], [-3.452, 9.966, 7.713], [-0.863, 2.492, 7.713], [7.768, 5.482, 7.713], [-1.726, 4.983, 7.0], [2.589, 6.478, 7.0], [-0.863, 9.468, 7.0], [1.726, 1.993, 7.0], [6.905, 7.973, 7.0], [9.494, 0.498, 7.0], [6.042, 3.488, 7.0]]}, "structure_after_dft": {"cell_A": [[12.083, 0.0, 0.0], [-6.042, 10.465, 0.0], [0.0, 0.0, 30.102]], "symbols": ["Se", "In", "Se", "In", "Se", "Se", "In", "Se", "In", "Se", "Se", "In", "Se", "In", "Se", "Se", "In", "Se", "In", "Se", "Se", "In", "Se", "In", "Se", "Se", "In", "Se", "In", "Se", "Se", "In", "Se", "In", "Se", "Se", "In", "Se", "In", "Se", "Se", "In", "Se", "In", "Se", "W", "W", "W", "W", "W", "W", "W", "W", "W", "W", "W", "W", "W", "W", "W", "W", "W", "W", "W", "W", "W", "W", "W", "W", "W", "W", "W", "W", "W", "W", "W", "W", "W", "W", "W", "W", "W", "W", "W", "W", "W", "W", "W", "W", "W", "W", "W", "W", "W", "W", "W", "W", "W", "W", "W", "W", "W", "W", "W", "W", "W", "W", "W"], "positions_A": [[4.335, 5.239, 16.212], [3.784, 7.614, 17.691], [3.791, 9.482, 19.922], [5.969, 8.506, 21.504], [4.159, 6.938, 22.748], [2.007, 9.297, 16.567], [3.283, 11.052, 15.094], [1.533, 12.65, 18.003], [3.957, 11.598, 21.724], [1.879, 10.533, 22.997], [0.242, 13.253, 14.749], [0.612, 14.944, 17.478], [0.235, 16.368, 19.6], [1.691, 15.377, 21.574], [-0.251, 13.87, 22.448], [7.438, 6.218, 15.444], [6.288, 8.83, 17.41], [7.816, 9.358, 19.565], [9.936, 8.456, 21.216], [8.066, 7.22, 22.706], [5.563, 11.214, 16.348], [5.564, 13.838, 17.511], [5.645, 12.617, 19.774], [7.918, 11.771, 21.074], [6.102, 10.735, 22.924], [4.577, 14.446, 15.14], [4.684, 17.27, 16.419], [4.294, 15.978, 18.694], [5.798, 15.112, 21.017], [3.767, 14.166, 22.498], [13.25, 6.468, 15.349], [11.322, 9.611, 15.136], [11.892, 9.595, 19.604], [14.232, 8.233, 21.602], [11.962, 7.027, 22.264], [8.208, 9.475, 15.466], [11.356, 11.251, 17.575], [9.764, 12.844, 19.068], [11.97, 11.42, 21.535], [9.763, 10.644, 22.684], [8.305, 13.067, 14.814], [8.294, 14.47, 17.603], [8.36, 16.584, 19.293], [10.072, 15.341, 21.026], [7.981, 14.19, 22.236], [0.071, -0.1, 13.908], [4.319, 1.539, 13.781], [0.81, 4.494, 13.777], [-2.696, 7.512, 13.992], [8.64, 3.041, 13.798], [5.198, 6.066, 13.884], [1.843, 8.735, 13.977], [4.348, 8.465, 13.065], [-3.452, 9.924, 13.042], [-0.873, 2.418, 13.067], [7.773, 5.547, 13.03], [6.975, 0.866, 13.129], [3.467, 4.105, 13.063], [-0.08, 7.004, 13.099], [2.589, 6.478, 12.236], [6.905, 7.973, 12.236], [9.494, 0.498, 12.236], [6.042, 3.488, 12.236], [-0.863, 9.468, 12.236], [1.726, 1.993, 12.236], [-1.726, 4.983, 12.236], [0.863, 4.485, 11.286], [5.179, 5.98, 11.286], [1.726, 8.97, 11.286], [4.316, 1.495, 11.286], [-2.589, 7.475, 11.286], [0.0, 0.0, 11.286], [8.631, 2.99, 11.286], [-0.863, 2.492, 10.373], [3.452, 3.986, 10.373], [0.0, 6.976, 10.373], [-3.452, 9.966, 10.373], [7.768, 5.482, 10.373], [4.316, 8.471, 10.373], [6.905, 0.997, 10.373], [9.494, 0.498, 9.524], [1.726, 1.993, 9.524], [-1.726, 4.983, 9.524], [6.905, 7.973, 9.524], [6.042, 3.488, 9.524], [2.589, 6.478, 9.524], [-0.863, 9.468, 9.524], [1.726, 8.97, 8.458], [0.0, 0.0, 8.458], [8.631, 2.99, 8.458], [5.179, 5.98, 8.458], [4.316, 1.495, 8.458], [0.863, 4.485, 8.458], [-2.589, 7.475, 8.458], [0.0, 6.976, 7.767], [4.316, 8.471, 7.767], [6.905, 0.997, 7.767], [3.452, 3.986, 7.767], [-3.452, 9.966, 7.767], [-0.863, 2.492, 7.767], [7.768, 5.482, 7.767], [-1.726, 4.983, 7.074], [2.589, 6.478, 7.074], [-0.863, 9.468, 7.074], [1.726, 1.993, 7.074], [6.905, 7.973, 7.074], [9.494, 0.498, 7.074], [6.042, 3.488, 7.074]]}}, {"contact_thickness": "10 planes", "contact_strains": [0.0216, 0.0216], "area_A2": 126.45, "weight": 0.5, "values": {"electron_barrier_eV": 0.38, "hole_barrier_eV": 1.157, "work_function_of_slab_underside_eV": 4.281, "vacuum_level_change_on_adding_sheet_eV": 1.044, "rigid_work_of_separation_J_per_m2": 4.413, "spacing_between_outer_planes_A": 1.763}, "largest_force_eV_per_A": 0.016, "structure_from_learned_potential": {"cell_A": [[12.083, 0.0, 0.0], [-6.042, 10.465, 0.0], [0.0, 0.0, 31.087]], "symbols": ["Se", "In", "Se", "In", "Se", "Se", "In", "Se", "In", "Se", "Se", "In", "Se", "In", "Se", "Se", "In", "Se", "In", "Se", "Se", "In", "Se", "In", "Se", "Se", "In", "Se", "In", "Se", "Se", "In", "Se", "In", "Se", "Se", "In", "Se", "In", "Se", "Se", "In", "Se", "In", "Se", "W", "W", "W", "W", "W", "W", "W", "W", "W", "W", "W", "W", "W", "W", "W", "W", "W", "W", "W", "W", "W", "W", "W", "W", "W", "W", "W", "W", "W", "W", "W", "W", "W", "W", "W", "W", "W", "W", "W", "W", "W", "W", "W", "W", "W", "W", "W", "W", "W", "W", "W", "W", "W", "W", "W", "W", "W", "W", "W", "W", "W", "W", "W", "W", "W", "W", "W", "W", "W", "W"], "positions_A": [[3.774, 10.208, 15.652], [4.893, 11.52, 18.519], [5.038, 13.708, 20.237], [6.71, 12.917, 22.272], [4.615, 11.737, 23.43], [2.545, 13.095, 17.222], [2.593, 15.828, 16.792], [3.037, 16.912, 19.266], [4.554, 16.226, 21.561], [2.669, 15.141, 23.12], [-0.056, 16.268, 17.124], [-0.282, 18.923, 17.993], [0.81, 20.147, 20.594], [2.387, 19.788, 22.709], [0.491, 18.609, 24.087], [8.157, 9.265, 16.312], [8.359, 11.381, 18.604], [8.877, 13.552, 20.475], [10.785, 12.859, 22.224], [8.681, 11.726, 23.649], [6.381, 12.707, 16.135], [6.796, 15.03, 18.526], [6.812, 17.475, 20.178], [8.884, 16.307, 22.696], [6.541, 15.329, 23.322], [5.394, 16.698, 16.265], [4.981, 18.507, 18.557], [4.55, 20.755, 19.901], [6.847, 19.687, 22.17], [4.609, 18.479, 23.082], [12.773, 9.545, 17.034], [12.324, 11.792, 18.564], [12.691, 13.73, 20.308], [14.616, 12.69, 21.972], [12.693, 11.532, 23.456], [10.352, 12.869, 17.042], [9.883, 15.312, 18.652], [10.743, 17.094, 20.851], [12.47, 16.344, 22.786], [10.675, 14.879, 24.004], [8.887, 16.109, 15.747], [8.795, 18.649, 18.547], [8.748, 20.77, 20.364], [10.762, 19.776, 22.32], [8.732, 18.708, 23.755], [0.132, -0.02, 14.725], [4.379, 1.541, 14.73], [0.813, 4.45, 14.706], [-2.611, 7.438, 14.767], [8.587, 2.97, 14.76], [5.158, 6.011, 14.738], [1.656, 9.031, 14.709], [4.373, 8.409, 13.906], [-3.402, 9.962, 13.91], [-0.925, 2.509, 13.91], [7.805, 5.482, 13.95], [6.875, 1.018, 13.885], [3.46, 3.923, 13.898], [-0.012, 7.008, 13.915], [2.589, 6.478, 13.103], [6.905, 7.973, 13.103], [9.494, 0.498, 13.103], [6.042, 3.488, 13.103], [-0.863, 9.468, 13.103], [1.726, 1.993, 13.103], [-1.726, 4.983, 13.103], [0.863, 4.485, 12.17], [5.179, 5.98, 12.17], [1.726, 8.97, 12.17], [4.316, 1.495, 12.17], [-2.589, 7.475, 12.17], [0.0, 0.0, 12.17], [8.631, 2.99, 12.17], [-0.863, 2.492, 11.246], [3.452, 3.986, 11.246], [0.0, 6.976, 11.246], [-3.452, 9.966, 11.246], [7.768, 5.482, 11.246], [4.316, 8.471, 11.246], [6.905, 0.997, 11.246], [9.494, 0.498, 10.362], [1.726, 1.993, 10.362], [-1.726, 4.983, 10.362], [6.905, 7.973, 10.362], [6.042, 3.488, 10.362], [2.589, 6.478, 10.362], [-0.863, 9.468, 10.362], [1.726, 8.97, 9.451], [0.0, 0.0, 9.451], [8.631, 2.99, 9.451], [5.179, 5.98, 9.451], [4.316, 1.495, 9.451], [0.863, 4.485, 9.451], [-2.589, 7.475, 9.451], [0.0, 6.976, 8.461], [4.316, 8.471, 8.461], [6.905, 0.997, 8.461], [3.452, 3.986, 8.461], [-3.452, 9.966, 8.461], [-0.863, 2.492, 8.461], [7.768, 5.482, 8.461], [-1.726, 4.983, 7.711], [2.589, 6.478, 7.711], [-0.863, 9.468, 7.711], [1.726, 1.993, 7.711], [6.905, 7.973, 7.711], [9.494, 0.498, 7.711], [6.042, 3.488, 7.711], [8.631, 2.99, 7.0], [0.863, 4.485, 7.0], [-2.589, 7.475, 7.0], [12.084, 0.0, 7.0], [5.179, 5.98, 7.0], [1.726, 8.97, 7.0], [4.316, 1.495, 7.0]]}, "structure_after_dft": {"cell_A": [[12.083, 0.0, 0.0], [-6.042, 10.465, 0.0], [0.0, 0.0, 31.087]], "symbols": ["Se", "In", "Se", "In", "Se", "Se", "In", "Se", "In", "Se", "Se", "In", "Se", "In", "Se", "Se", "In", "Se", "In", "Se", "Se", "In", "Se", "In", "Se", "Se", "In", "Se", "In", "Se", "Se", "In", "Se", "In", "Se", "Se", "In", "Se", "In", "Se", "Se", "In", "Se", "In", "Se", "W", "W", "W", "W", "W", "W", "W", "W", "W", "W", "W", "W", "W", "W", "W", "W", "W", "W", "W", "W", "W", "W", "W", "W", "W", "W", "W", "W", "W", "W", "W", "W", "W", "W", "W", "W", "W", "W", "W", "W", "W", "W", "W", "W", "W", "W", "W", "W", "W", "W", "W", "W", "W", "W", "W", "W", "W", "W", "W", "W", "W", "W", "W", "W", "W", "W", "W", "W", "W", "W"], "positions_A": [[3.737, 10.201, 15.681], [5.261, 11.193, 18.558], [4.968, 13.54, 20.37], [6.587, 12.718, 22.377], [4.611, 11.734, 23.863], [2.789, 13.135, 17.191], [2.814, 15.802, 16.819], [3.155, 16.935, 19.293], [4.745, 16.102, 21.504], [2.764, 15.119, 23.095], [0.069, 16.179, 17.087], [0.666, 18.621, 16.024], [0.584, 20.478, 20.881], [2.519, 19.82, 22.589], [0.768, 18.523, 24.15], [9.159, 9.321, 16.455], [8.524, 11.572, 18.632], [8.932, 13.876, 20.48], [10.842, 12.88, 22.269], [8.763, 11.747, 23.603], [6.946, 12.644, 15.733], [6.876, 14.824, 18.566], [6.998, 17.42, 20.064], [8.922, 16.219, 22.416], [6.641, 15.247, 23.311], [5.465, 16.725, 16.277], [5.064, 18.568, 18.563], [4.668, 20.782, 20.029], [6.783, 19.719, 21.914], [4.662, 18.41, 22.964], [12.861, 9.489, 17.053], [12.674, 11.682, 18.659], [12.72, 13.751, 20.32], [14.82, 12.597, 22.156], [12.727, 11.474, 23.433], [10.646, 12.829, 17.086], [10.82, 15.088, 19.092], [10.937, 17.175, 20.782], [12.574, 16.317, 22.735], [10.718, 14.948, 23.948], [8.873, 16.202, 15.753], [9.191, 18.708, 18.469], [8.619, 21.0, 20.27], [10.93, 19.798, 22.819], [8.687, 18.639, 23.525], [-0.002, 0.054, 14.658], [4.375, 1.516, 14.754], [0.78, 4.529, 14.679], [-2.564, 7.395, 14.743], [8.592, 2.973, 14.75], [5.149, 5.888, 14.722], [1.666, 9.018, 14.713], [4.36, 8.399, 13.933], [-3.388, 9.934, 13.954], [-0.954, 2.566, 13.909], [7.798, 5.477, 13.971], [6.857, 1.009, 13.909], [3.483, 3.921, 13.923], [-0.02, 7.042, 13.9], [2.589, 6.478, 13.132], [6.905, 7.973, 13.132], [9.494, 0.498, 13.132], [6.042, 3.488, 13.132], [-0.863, 9.468, 13.132], [1.726, 1.993, 13.132], [-1.726, 4.983, 13.132], [0.863, 4.485, 12.166], [5.179, 5.98, 12.166], [1.726, 8.97, 12.166], [4.316, 1.495, 12.166], [-2.589, 7.475, 12.166], [0.0, 0.0, 12.166], [8.631, 2.99, 12.166], [-0.863, 2.492, 11.28], [3.452, 3.986, 11.28], [0.0, 6.976, 11.28], [-3.452, 9.966, 11.28], [7.768, 5.482, 11.28], [4.316, 8.471, 11.28], [6.905, 0.997, 11.28], [9.494, 0.498, 10.346], [1.726, 1.993, 10.346], [-1.726, 4.983, 10.346], [6.905, 7.973, 10.346], [6.042, 3.488, 10.346], [2.589, 6.478, 10.346], [-0.863, 9.468, 10.346], [1.726, 8.97, 9.506], [0.0, 0.0, 9.506], [8.631, 2.99, 9.506], [5.179, 5.98, 9.506], [4.316, 1.495, 9.506], [0.863, 4.485, 9.506], [-2.589, 7.475, 9.506], [0.0, 6.976, 8.42], [4.316, 8.471, 8.42], [6.905, 0.997, 8.42], [3.452, 3.986, 8.42], [-3.452, 9.966, 8.42], [-0.863, 2.492, 8.42], [7.768, 5.482, 8.42], [-1.726, 4.983, 7.757], [2.589, 6.478, 7.757], [-0.863, 9.468, 7.757], [1.726, 1.993, 7.757], [6.905, 7.973, 7.757], [9.494, 0.498, 7.757], [6.042, 3.488, 7.757], [8.631, 2.99, 7.054], [0.863, 4.485, 7.054], [-2.589, 7.475, 7.054], [12.084, 0.0, 7.054], [5.179, 5.98, 7.054], [1.726, 8.97, 7.054], [4.316, 1.495, 7.054]]}}], "notes_on_the_results": {"notes": ["in the first cell, the atoms of the sheet's lowest plane lie from 0.87 to 2.69 Å over the contact's top plane, and the barriers are means over places that differ by up to 0.40 eV", "in the second cell, the atoms of the sheet's lowest plane lie from 0.96 to 2.47 Å over the contact's top plane, and the barriers are means over places that differ by up to 0.27 eV", "the sheet is polar, so its ionisation energy and affinity are those of the side that faces the contact; on the free sheet's far side the vacuum level differs from that side's by +1.36 eV, in r²SCAN", "a bond in the sheet has changed by over 10%, so the barriers only say where the free sheet's edges would lie"]}, "run_times": ["starting structure from the learned potential PET-MAD, 2 runs (108 to 115 atoms): 140 to 142 s each on 16 vCPUs (AMD EPYC).", "r²SCAN+rVV10 relaxation in our DFT code, 3 runs (108 to 115 atoms): 905 to 4,934 s each on 60 vCPUs (AMD EPYC, Intel Xeon).", "r²SCAN+rVV10 single point in our DFT code, 2 runs (108 to 115 atoms): 161 to 210 s each on 60 vCPUs (AMD EPYC).", "r²SCAN+rVV10 single points on the whole and its two parts in our DFT code, 2 runs (108 to 115 atoms): 247 to 487 s each on 60 vCPUs (AMD EPYC, Intel Xeon)."]}